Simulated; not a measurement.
{"step": "cyclo[CH(SiCl2)CHCHCHCH]* → (Cp)* + SiCl2*", "abbreviations": {"Cp": "cyclopentadienyl, C5H5"}, "face": "Mo₃Si(110)", "about": "Part of a network of reactions for the thermal atomic layer deposition of Mo3Si on itself. The slab was cut from the crystal at rev-vdW-DF2's lattice (a = 4.891 Å), and is 6.7 Å thick, with its lowest 44% of atoms held and Si outermost. In rev-vdW-DF2 it had the lowest surface energy of 15 endings of 5 low-index faces that aren't polar, each in its smallest cell, at chemical potentials midway between those of the film's equilibria with its two neighbouring solids. In rev-vdW-DF2's tests of this slab with Cl, CO and an adatom, a finer k-mesh than the energies' moved an energy of adsorption by up to 0.008 eV (0.5%), a wider cell (where the site was the same) by 0.005 eV (0.3%), and more held layers by 0.05 eV (3.1%), where the percentages are of those energies' mean size.", "method": "Plane-wave PAW DFT in our DFT code. rev-vdW-DF2 made the structures and vibrations, from starts that learned potentials proposed, and r²SCAN+rVV10, optB88-vdW and RPBE are single points on those structures. optB88-vdW is close kin to rev-vdW-DF2, so their agreement shows little, and RPBE has no dispersion, so it binds large fragments too weakly. A star marks what is adsorbed. Each fragment is alone in its cell on a clean face, where a film that grows is crowded and rough. Energies are electronic, with no zero-point energy unless they say so. The slab is Mo48Si24, with its lowest 32 atoms held, in a cell of 1.35 nm² by 25 Å, with a dipole correction. Its k-mesh is 2×2 shifted for structures and 3×3 shifted for energies, which are extrapolated from a Gaussian smearing of 0.2 eV. Each energy had a search for lower electronic states. rev-vdW-DF2's also tested for a magnet, and the other methods have spin only where it found one. Wavenumbers are with the slab held still, so by the reduced mass the stretch of a bond to one of its atoms is too low, by up to about half where that atom is much the lighter. Reactants and products are each at their lowest found, and apart, from runs that aren't among those timed here. Atoms count as bonded within 1.22 times the sum of their covalent radii plus 0.1 Å, and hollows of different stacking aren't told apart.", "search": "The learned potential PET-MAD began 18 scans and 40 guesses with the bonds half made, and refined the lowest, which it also tried at 24 other places. Another learned potential climbed from 32 copies of the lowest tops. A second search began from a low pose of cyclo[CH(SiCl2)CHCHCHCH]* that DFT had relaxed, and DFT also tried pulling that apart. DFT tried 4 of the lowest paths, and a lower one may exist. Moves between sites and conformers are taken to be faster than the step. One calculator jumped between all these structures, which is the likely cause of any warning on its trajectory's energy.", "known_errors": ["Against 15 barriers of small molecules on Ru, Rh, Ir and NiAl, derived from measurements (three are those of functionals that match molecular beams, one of them RPBE), the mean absolute error was 0.41 eV (46% of the mean size) in rev-vdW-DF2, 0.50 (55%) in r²SCAN+rVV10, 0.35 (39%) in optB88-vdW and 0.16 (18%) in RPBE. On average rev-vdW-DF2 put the 7 from the gas 0.56 eV (77%) too low, the 5 splittings on the surface 0.29 eV (31%) too low and the 3 recombinations 0.28 eV (22%) too high. In rev-vdW-DF2, 29 differences between them of over 0.2 eV (0.87 on average) were 58% off, and 86% had the right sign. So rev-vdW-DF2 missed our pass mark (0.2 eV and 25%, with differences under 50% off and 85% right in sign). RPBE met it. Trends between faces are barely tested. No measured case had a halogen, a precursor or a large ligand, or was on Mo or a silicide.", "A random 162 steps were searched again on PET-MAD alone, about three times as hard and from another seed. In rev-vdW-DF2 its top was over 0.1 eV lower (about 14% of a typical barrier) in 24, and that much higher in 11. Only 10 of the lower ones were converged saddles that lead to the products, and those were at most 0.5 eV lower.", "As a test of the program alone, VASP made r²SCAN+rVV10 single points on the same structures for 1099 steps of smaller fragments without spin. Its barriers differed from our DFT code's by a mean 0.004 eV (0.6% of their mean size), and by at most 0.03."], "outcome": "The top is a saddle that was converged on DFT's forces, with a negative curvature along its mode. DFT relaxations from its two sides gave the structures before and after it. Those could stop at 0.05 eV/Å, so either may be a shelf and no true minimum.", "top_above_the_reactants_eV": {"rev-vdW-DF2": 1.0, "r²SCAN+rVV10": 1.11, "optB88-vdW": 0.93, "RPBE": 0.78, "range": "0.33 eV, 35% of their mean size (0.18 eV without RPBE)"}, "reaction_energy_eV": {"rev-vdW-DF2": 0.47, "r²SCAN+rVV10": 0.5, "optB88-vdW": 0.41, "RPBE": 0.13, "range": "0.37 eV, 98% of their mean size (0.09 eV without RPBE)", "signs": "agree"}, "rates": {"about": "By transition-state theory, at kT/h over the highest in free energy of the top and the two sides, with no tunnelling, diffusion or count of equivalent paths. Where two fragments meet, a constant is per site, and is to be multiplied by both coverages. The adsorbate's atoms vibrate harmonically on a rigid slab, with imaginary modes and those under 50 cm⁻¹ raised to that, which understates the entropy of what is loosely bound.", "°C": [200, 300, 400], "forward": {"rev-vdW-DF2_zero_point_change_to_the_top_eV": 0.01, "rev-vdW-DF2_prefactor_over_the_top_at_300_°C_per_s": "1.2e+14", "log10_rate_constant_per_s": {"rev-vdW-DF2": [3.1, 5.1, 6.5], "r²SCAN+rVV10": [2.0, 4.2, 5.8], "optB88-vdW": [4.0, 5.8, 7.1], "RPBE": [5.5, 7.1, 8.2], "range": [3.5, 2.9, 2.4], "range_without_RPBE": [2.0, 1.6, 1.3]}}, "backward": {"rev-vdW-DF2_zero_point_change_to_the_top_eV": -0.01, "rev-vdW-DF2_prefactor_over_the_top_at_300_°C_per_s": "3.0e+12", "log10_rate_constant_per_s": {"rev-vdW-DF2": [6.9, 7.9, 8.6], "r²SCAN+rVV10": [6.1, 7.2, 8.0], "optB88-vdW": [7.1, 8.0, 8.7], "RPBE": [5.7, 6.9, 7.7], "range": [1.4, 1.1, 1.0], "range_without_RPBE": [1.0, 0.8, 0.7]}}}, "in_rev-vdW-DF2": {"apart": {"cyclo[CH(SiCl2)CHCHCHCH]*": "Si to 1 Mo; C to 1 Mo (×2); C to 1 Mo and 1 Si; C to 1 Si", "(Cp)*": "C to 1 Mo; C to 1 Si", "SiCl2*": "Cl to 1 Mo; Si to 2 Mo and 1 Si"}, "along_the_path": {"before": {"eV_against_the_top_on_the_structures_mesh": -0.43, "parting_Si2–C4_Å": 1.96, "bonded": "Si to 1 Mo"}, "top": {"eV_against_the_top_on_the_structures_mesh": 0.0, "parting_Si2–C4_Å": 3.1, "bonded": "Si to 1 Mo; C to 1 Mo; C to 1 Si"}, "after": {"eV_against_the_top_on_the_structures_mesh": -0.15, "parting_Si2–C4_Å": 3.67, "bonded": "Si to 3 Mo and 1 Si; C to 1 Mo; C to 1 Si"}}, "at_the_top": {"bonds_to_the_slab_Å": {"Si2–Mo(s)": [2.41], "C8–Mo(s)": [2.6], "C10–Si(s)": [2.05]}, "own_bonds_Å": {"Cl1–Si2": 2.12, "Si2–Cl3": 2.12, "C4–C6": 1.43, "C6–C8": 1.4, "C8–C10": 1.48, "C4–C12": 1.38, "C10–C12": 1.45}, "bader_charge_e": -0.65, "bader_charges_e": {"Cl1": -0.74, "Si2": 1.28, "Cl3": -0.73, "C4": -0.06, "C6": -0.04, "C8": -0.17, "C10": -0.45, "C12": -0.03}, "work_function_eV": {"clean": 4.7, "with_it": 4.62}, "d_band_centre_of_the_bonded_atoms_when_clean_eV": -0.28, "largest_move_of_a_slab_atom_Å": 0.1, "wavenumbers_cm-1": "36i 37 56 78 97 111 120 138 141 146 208 232 278 439 482 562 603 692 763 798 810 825 849 915 948 995 1042 1055 1093 1225 1285 1370 1386 1470 3032 3086 3111 3124 3135", "structure_Å": "Cl1 0.00 0.00 2.64; Si2 0.52 -1.75 1.58; Cl3 2.03 -2.42 2.91; C4 -1.77 -3.06 3.21; H5 -1.21 -2.37 3.85; C6 -3.03 -2.78 2.60; H7 -3.59 -1.85 2.71; C8 -3.45 -3.90 1.89; H9 -4.47 -4.13 1.59; C10 -2.39 -4.94 2.02; H11 -2.66 -6.00 2.10; C12 -1.40 -4.36 2.90; H13 -0.48 -4.86 3.21; Mo(s) -0.21 -2.66 -0.53; Mo(s) -3.38 -2.92 -0.51; Si(s) -1.72 -4.86 0.08"}}, "run_times": ["a search for a fragment's poses with the learned potential PET-MAD (85 atoms): 1,012 s on 16 vCPUs (Intel Xeon).", "a search for a step's saddles with the learned potential PET-MAD, 2 runs (85 atoms): 1,369 to 1,385 s each on 16 vCPUs (AMD EPYC, Intel Xeon).", "rev-vdW-DF2 search for a saddle and its ends in our DFT code, with the learned potential PET-MAD choosing the steps, 4 runs (85 atoms): 373 to 3,671 s each on 16 vCPUs (AMD EPYC, Intel Xeon).", "rev-vdW-DF2 relaxation of a slab in our DFT code (72 atoms): 31 s on 16 vCPUs (AMD EPYC).", "rev-vdW-DF2 single point on a slab in our DFT code, with a search for lower electronic states, 3 runs (72 to 85 atoms): 15 to 404 s each on 16 vCPUs (AMD EPYC, Intel Xeon).", "r²SCAN+rVV10 single point on a slab in our DFT code, with a search for lower electronic states, 2 runs (72 to 85 atoms): 108 to 152 s each on 16 vCPUs (AMD EPYC).", "optB88-vdW single point on a slab in our DFT code, with a search for lower electronic states, 2 runs (72 to 85 atoms): 43 to 125 s each on 16 vCPUs (AMD EPYC, Intel Xeon).", "RPBE single point on a slab in our DFT code, with a search for lower electronic states, 2 runs (72 to 85 atoms): 35 to 43 s each on 16 vCPUs (AMD EPYC).", "searches for saddles and their ends with a learned potential, and not DFT (85 atoms): 18 s on one shared H100.", "rev-vdW-DF2 force constants of an adsorbate by finite differences in our DFT code, 3 runs (85 atoms): 519 to 727 s each on 16 vCPUs (Intel Xeon)."]}